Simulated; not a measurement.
{"formula": "Ca6RuO8", "space_group": "Fm-3m", "property": "a calculation that gave no result", "of": {"calculation": "magnetocrystalline anisotropy", "settings": {"functional": "r2SCAN", "self-consistent": false}}, "method": {"name": "magnetocrystalline anisotropy, for the crystal as relaxed in r²SCAN", "program": "dft"}, "notes": ["The remaining notes are on the crystal's structure and ground state.", "r²SCAN can choose the wrong magnetic order, or give one to a crystal that really has none."], "caution": "The crystal's structure or ground state is in some doubt; see the notes after the results.", "structure": {"cell": {"a": 9.431}, "sites": [["Ca", "24d", 0, 0.25, 0.25], ["Ru", "4a", 0, 0, 0], ["O", "8c", 0.25, 0.25, 0.25], ["O", "24e", 0.2183, 0, 0]], "relaxed_in": "r²SCAN", "starting_structure": "a calculated one, made by putting other elements into a structure from the Materials Project or the Crystallography Open Database and relaxing it with the learned potential PET-OMat"}, "ground_state": {"method": "r²SCAN", "program": "dft", "energy_above_hull_meV_per_atom": 10, "magnetic_order": "antiferromagnetic"}, "notes_on_the_results": {"notes": ["The anisotropy is not settled, since the spins' response to spin–orbit coupling could not be solved in second variation. Self-consistent runs, which don't need that response, weren't made.", "The remaining notes are on the crystal's structure and ground state.", "In its magnetic order, a distortion strains the crystal by up to 0.5% and shifts atoms by up to 0.05 Å, which is averaged out in the structure that is given.", "Without a U, the gap in r²SCAN of a compound with moments on an open d shell can be several times too narrow.", "The ground state leaves out spin–orbit coupling, which is strong on Ru, and can change or remove the moments, and with them the order and any gap."]}, "run_times": {"this_calculation": ["r²SCAN single point with force-theorem magnetic anisotropy, stopped by an error (30 atoms, 32 k-points, spin-polarised): 32 s on 16 vCPUs (AMD EPYC).", "r²SCAN single point (30 atoms, 32 k-points, spin-polarised): 30 s on 4 vCPUs (AMD EPYC).", "pymatgen, Ewald sums of magnetic dipoles: 1 s on 4 vCPUs (AMD EPYC).", "Together these used 11 vCPU-minutes."]}}